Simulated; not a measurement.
{"material": "amorphous Zn₆₇Ge₂₅In₈ oxide", "nominal_atomic_percent": {"Ge": 10.92, "In": 3.49, "O": 56.33, "Zn": 29.26}, "how_its_cells_were_made": "The learned potential PET-MAD-S 1.6 cooled 6 melts of about 103 atoms (starting temperature 2800 to 3700 K) at 61 to 81 K/ps, with its pressure corrected to DFT's, to 45% of their starting temperature, and then to 300 K in a few ps. VASP, in r²SCAN+rVV10 without spin, then relaxed each glass's atoms and volume at 0 K. Springs kept the hot anions from pairing. So fast a quench leaves more disorder than a real glass has, and the composition may really crystallise or unmix.", "cells": 6, "density": {"method": "The volume that VASP's r²SCAN+rVV10 gave after the learned potential's quench.", "known_error": "It was 4% from the measured density (root mean square) in 45 oxide glasses and dense films.", "g_per_cm3": 5.25}, "thermal_conductivity": {"method": "Calculated by the harmonic theory of Allen and Feldman, in r²SCAN+rVV10 without spin, by our plane-wave PAW DFT code. That relaxed each cell's atoms again at its volume, to 0.003 eV/Å, and found its force constants by perturbation theory, at 500 eV and Γ. They were interpolated to 4×4×4 wavevectors, with the long-ranged forces of the Born charges. A mode's diffusivity sums its couplings to the others by the heat flux, and we gave that sum's delta function a Gaussian's standard deviation of 0.92 to 0.96 meV, which is four spacings of the lower half of the modes. The modes have Bose–Einstein statistics, and the structure is frozen at every temperature. Anharmonicity, the long free paths of sound waves, any electrons' heat and a film's interfaces are left out.", "known_error": "It usually reads low, and it failed its check on films. For about 55 bulk oxide glasses at room temperature, it gave a median 0.8 of the measured value, and 0.65 to 1.1 for eight in ten. About a quarter of those were measured as diffusivities, which we multiplied by our own heat capacities. For 19 oxide and nitride films the median was 0.8 too, but that range was 0.5 to 1.6, and it predicted the changes between one laboratory's films no better than assuming none. In–Zn and In–Ga–Zn oxides read 0.45 to 0.75, and no oxide of Hf or Zr could be checked. Other temperatures are nearly unchecked, and the cold values can be much lower still, as Si₃N₄'s was at 100 K.", "numerical_tests": "In tests on three to fourteen oxide cells each, other k-points, a higher cutoff or HSE06 moved the value at 300 K by under 2%. Twice the atoms moved Al₂O₃'s by 2%, and SiO₂'s by −1 ± 8%. VASP's force constants, with our own sum, agreed within 3% in two cells.", "at_300_k_w_per_m_k": 0.703, "its_standard_error_over_the_cells": 0.01, "by_cell_at_300_k_w_per_m_k": {"1": 0.689, "2": 0.655, "3": 0.687, "4": 0.715, "5": 0.743, "6": 0.732}, "thermal_diffusivity_at_300_k_mm2_per_s": 0.279, "by_temperature_w_per_m_k": {"100 K": 0.437, "150 K": 0.55, "200 K": 0.622, "250 K": 0.67, "300 K": 0.703, "400 K": 0.744, "500 K": 0.766, "600 K": 0.779}}, "minimum_thermal_conductivity": {"method": "Cahill and Pohl's formula, for comparison, with the speeds of sound from Voigt's averages of VASP's r²SCAN+rVV10 elastic constants. For those a learned potential proposed how the ions follow a strain.", "known_error": "For about 75 oxides and nitrides, the value at 300 K was a median 1.0 times the measured one, and 0.7 to 1.6 for eight in ten. Such cells' Young's moduli average about a fifth under the measured ones, so the speeds are probably a tenth low.", "longitudinal_and_transverse_speeds_km_per_s": [4.77, 2.4], "at_300_k_w_per_m_k": 0.88, "at_high_temperature_w_per_m_k": 0.98}, "thermodynamics": {"method": "Our harmonic sums over the same r²SCAN+rVV10 modes of our DFT code, at constant volume.", "known_error": "They weren't checked against measurements. They leave out anharmonicity, expansion, the glass transition and the configurational entropy.", "heat_capacity_j_per_g_k": {"100 K": 0.227, "150 K": 0.32, "200 K": 0.39, "250 K": 0.442, "300 K": 0.48, "400 K": 0.53, "500 K": 0.558, "600 K": 0.576}, "vibrational_entropy_at_300_k_j_per_k_and_mole_of_atoms": 22.2, "zero_point_energy_mev_per_atom": 64.4}, "vibrations": {"method": "Our sums over the same harmonic r²SCAN+rVV10 modes and Allen–Feldman diffusivities of our DFT code, with the cells pooled. A participation ratio is 1 where all atoms share a mode's energy equally.", "known_error": "They weren't checked against measurements. In four cells of various glasses, VASP's wavenumbers agreed within about 5 cm⁻¹ (root mean square). So small a cell describes the lowest band poorly, and overstates a localised mode's participation ratio.", "columns": ["per cent of the modes", "their mean diffusivity in mm²/s", "per cent of the conductivity at 300 K", "their mean participation ratio at Γ", "per cent of the infrared intensity at Γ, by the Born charges of every cell"], "by_wavenumber_per_cm": {"0 to 50": [2.2, 0.759, 7.8, 0.21, 0.2], "50 to 100": [10.3, 0.444, 20.9, 0.33, 1.1], "100 to 150": [12.9, 0.37, 21.5, 0.35, 2.1], "150 to 200": [9.9, 0.325, 14.1, 0.4, 3.9], "200 to 250": [8.5, 0.267, 9.5, 0.39, 4.3], "250 to 300": [7.3, 0.194, 5.7, 0.36, 4.8], "300 to 350": [6.2, 0.154, 3.6, 0.3, 7.1], "350 to 400": [5.4, 0.166, 3.2, 0.24, 9.4], "400 to 450": [5.6, 0.183, 3.4, 0.21, 13.5], "450 to 500": [5.6, 0.197, 3.4, 0.21, 12.3], "500 to 550": [5.6, 0.174, 2.7, 0.18, 7.3], "550 to 600": [4.2, 0.136, 1.5, 0.13, 4.8], "600 to 650": [2.7, 0.08, 0.5, 0.08, 3.5], "650 to 700": [2.7, 0.068, 0.4, 0.07, 5.5], "700 to 750": [3.7, 0.107, 0.7, 0.09, 7.9], "750 to 800": [3.9, 0.116, 0.7, 0.1, 7.0], "800 to 850": [2.3, 0.062, 0.2, 0.05, 3.0], "850 to 900": [1.1, 0.046, 0.1, 0.04, 1.9], "900 to 950": [0.1, 0.06, 0.0, 0.01, 0.2]}}, "dielectric_response": {"method": "Perturbation theory in r²SCAN+rVV10 by our DFT code, on a shifted 2×2×2 mesh, with the ions' part from the harmonic modes at Γ. One soft mode can dominate that part in a cell, so these are medians over every cell.", "known_error": "These weren't themselves checked against measurements. In 356 oxide cells both constants were a median 2% above those of a method in VASP, whose static constant erred by about 25% against measured oxides. That one was 1.6 to 1.8 times too high for five of nine films with much La or Zr, and only 0.4 to 0.6 of the four highest measured constants, those of Nb₂O₅, SrTa₂O₆, LaLuO₃ and a bismuth borate.", "electronic_dielectric_constant": 3.74, "static_dielectric_constant": 12.1, "mean_born_charges_e": {"Ge": 3.28, "In": 3.18, "O": -1.93, "Zn": 2.12}}, "run_times": ["r²SCAN+rVV10 relaxation, perturbation theory with a field and Allen–Feldman sums in our DFT code, 6 runs (101 to 103 atoms): 600 to 842 s each on 16 vCPUs (AMD EPYC)."]}